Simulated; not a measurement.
{"formula": "YRh3O6", "space_group": "Cmmm", "property": "surface energy and work function", "of": {"face": "(0 0 1)", "terminations": ["YRhO4, with Rh2O2 at 1.62 Å beneath it as cut", "Rh2O2, with YRhO4 at 1.64 Å beneath it as cut"]}, "method": {"name": "r²SCAN on a slab", "program": "dft", "known_error": "In our r²SCAN tests on four faces of Fe and Ni, work functions were 0.25 to 1.0 eV too low, and Fe's mean surface energy matched measurement; other magnets' are untested."}, "notes": ["The slab was started in the crystal's magnetic order, and no other was tried at the face.", "The surface stress is rough: in our test on one face of a metal, it went from 0.8 to 1.9 N/m with the mesh and the thickness.", "The moments are sizes, for each element's outermost atoms, however deep those lie. Each is within a sphere whose radius is about 0.4 of its atom's shortest bond, so a change in that bond at the face changes the value by that alone.", "The cut breaks 11.2 Rh–O (2.05 Å) and 5.6 Y–O (2.24 Å) bonds per nm², for the two new faces together.", "The slab's two sides differ, so its energy and stress are their means, and any pair of numbers is in the order of the terminations.", "The slab is bare and stoichiometric. A learned potential (PET-OMat) chose its cut and starting positions, from which r²SCAN relaxed it, with its middle held. A reconstruction may have been missed, and no other thickness was tried.", "The remaining notes are on the crystal's structure and ground state.", "Without a U, r²SCAN can turn an insulating oxide or halide with moments into a metal.", "r²SCAN can give a metal moments that are too large, or that the real one lacks, and can choose the wrong order."], "caution": "The crystal's structure or ground state is in some doubt; see the notes after the results.", "values": {"mean_surface_energy_J_per_m2": 1.54, "work_function_eV": [3.75, 4.13], "mean_tensile_surface_stress_averaged_over_directions_N_per_m": 0.1, "outer_atoms_move_out_from_slab_middle_A": [{"Y": -0.01, "O": -0.14, "Rh": -0.28}, {"Rh": -0.14, "O": 0.04}], "moment_within_spheres_of_topmost_atoms_μB": [{"Rh": 1.08}, {"Rh": 0.28}], "their_moment_within_spheres_in_the_crystal_μB": [{"Rh": 0.7}, {"Rh": 0.0}]}, "structure": {"cell": {"a": 7.114, "b": 10.032, "c": 3.256}, "sites": [["Y", "2a", 0, 0, 0], ["Rh", "2b", 0.5, 0, 0], ["Rh", "4f", 0.25, 0.25, 0.5], ["O", "4j", 0, 0.1547, 0.5], ["O", "8p", 0.2021, 0.3685, 0]], "relaxed_in": "r²SCAN", "starting_structure": "a calculated one from the Alexandria database", "slab": {"atoms": 40, "thickness_A": 13.0, "surface_cell": {"a": 6.15, "b": 6.15, "gamma": 109.3}}}, "ground_state": {"method": "r²SCAN", "program": "dft", "energy_above_hull_meV_per_atom": 40, "magnetic_order": "antiferromagnetic"}, "notes_on_the_results": {"notes": ["Another cut of this face gives 1.55 J/m², as the mean of its two sides.", "The remaining notes are on the crystal's structure and ground state.", "A non-collinear magnetic order, of which none was calculated, is likely to be lower.", "In its magnetic order, a distortion shifts atoms by up to 0.03 Å, which is averaged out in the structure that is given.", "The ground state leaves out spin–orbit coupling, which is strong on Rh, and can change or remove the moments, and with them the order and any gap."]}, "run_times": {"this_property": ["The learned potential PET-OMat, first guess at the structure, which DFT may not use (40 atoms): 12 s on 4 vCPUs (AMD EPYC).", "The learned potential PET-OMat, screening and relaxations of candidate slabs, 5 runs: from 6 s (at most 96 atoms) to 5.8 min (at most 142 atoms, 3 faces) on 16 vCPUs (AMD EPYC), summing to 18 min.", "r²SCAN relaxation in a fixed cell, 5 runs (spin-polarised, cell with vacuum): from 1.8 min (40 atoms, 36 k-points, 5 steps) to 16 min (80 atoms, 18 k-points, 7 steps) on 16 vCPUs (Intel Xeon), summing to 37 min.", "r²SCAN single point, 8 runs (spin-polarised): from 90 s (40 atoms, 81 k-points, cell with vacuum) to 22 min (120 atoms, 30 k-points, cell with vacuum) on 16 vCPUs, summing to 56 min.", "Together these used 30 vCPU-hours.", "These runs were for 5 cuts of its faces together."]}}